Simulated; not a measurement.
{"formula": "C10H12ClN3O3S", "space_group": "Cc", "property": "effective masses", "method": {"name": "r²SCAN+rVV10 without spin–orbit coupling or phonons, as the bare bands' conductivity masses, averaged over each edge's carriers at 300 K", "program": "The DFT code and BoltzTraP2 26.3.1"}, "notes": ["A carrier's mass is the harmonic mean over directions.", "The distance to the next band is the least at one k-point, among the states within 0.1 eV of the edge.", "Coordinates of k are in the reciprocal axes of the conventional cell.", "The remaining notes are on the crystal's structure and ground state.", "In a crystal of molecules, the gap in r²SCAN+rVV10 was typically 35 to 45% narrower than by G₀W₀ in our tests."], "structure": {"cell": {"a": 8.343, "b": 15.532, "c": 10.253, "beta": 112.9}, "sites": [["C", "4a", 0, 0.004, 0], ["C", "4a", 0.0149, 0.1409, 0.3436], ["C", "4a", 0.1366, 0.0539, 0.5567], ["C", "4a", 0.1424, 0.1258, 0.4774], ["C", "4a", 0.2958, 0.2053, 0.9272], ["C", "4a", 0.3288, 0.2151, 0.0784], ["C", "4a", 0.3698, 0.1583, 0.1879], ["C", "4a", 0.3827, 0.21, 0.3048], ["C", "4a", 0.3729, 0.4887, 0.8662], ["C", "4a", 0.3781, 0.4167, 0.7876], ["H", "4a", -0.0211, 0.3814, 0.9577], ["H", "4a", 0.02, 0.1979, 0.2845], ["H", "4a", 0.1524, 0.4668, 0.2039], ["H", "4a", 0.1508, 0.4533, 0.3668], ["H", "4a", 0.2118, 0.1499, 0.8832], ["H", "4a", 0.2372, 0.044, 0.6611], ["H", "4a", 0.2351, 0.2631, 0.8685], ["H", "4a", 0.2742, 0.3875, 0.3084], ["H", "4a", 0.2763, 0.4055, 0.6842], ["H", "4a", 0.4176, 0.1932, 0.9144], ["H", "4a", 0.3887, 0.0899, 0.1853], ["H", "4a", 0.4924, 0.4393, 0.559], ["O", "4a", 0.2557, 0.2848, 0.5176], ["O", "4a", 0.3189, 0.295, 0.1256], ["O", "4a", 0.432, 0.1696, 0.6809], ["N", "4a", 0.2294, 0.4512, 0.308], ["N", "4a", 0.3546, 0.292, 0.2703], ["N", "4a", 0.4327, 0.1815, 0.4433], ["S", "4a", 0.3196, 0.1979, 0.5418], ["Cl", "4a", 0.0143, 0.489, 0.4866]], "relaxed_in": "r²SCAN+rVV10", "starting_structure": "a measured one from the Crystallography Open Database"}, "values": {"electron_mass_mₑ": 9.8, "electron_masses_by_direction_mₑ": {"along b": 6.4, "at 6° from [10−1]": 9.3, "at 18° from [101]": 24}, "electron_density_of_states_mass_mₑ": 8.9, "effective_density_of_conduction_states_at_300_K_per_cm3": 6.6e+20, "conduction_bottom_at": "zone-boundary point k = (0, 1, 0)", "distance_to_the_next_conduction_band_eV": 0.0, "hole_mass_mₑ": 5.5, "hole_masses_by_direction_mₑ": {"at 3° from [101]": 3.0, "along b": 6.2, "at 10° from [10−1]": 22}, "hole_density_of_states_mass_mₑ": 5.3, "effective_density_of_valence_states_at_300_K_per_cm3": 3.1e+20, "valence_top_at": "zone-boundary point k = (0, 1, 0)", "distance_to_the_next_valence_band_eV": 0.06}, "ground_state": {"method": "r²SCAN+rVV10", "program": "dft", "energy_above_hull_meV_per_atom": 281, "magnetic_order": "none"}, "notes_on_the_results": {"notes": ["The remaining notes are on the crystal's structure and ground state.", "Its volume ends 7% smaller than in the measured structure from which it began. The calculation leaves out thermal and zero-point expansion."], "on_the_method": {"known_error": "We have no test on crystals of molecules or on bands as narrow as its electrons' and holes', whose masses depend strongly on the functional, and whose real carriers often hop as small polarons."}}, "run_times": {"this_property": ["r²SCAN+rVV10 single point with band energies, 5 runs (60 atoms, 3×3×3 k-mesh): from 14 s (bands at 33 k-points) to 3.4 min (bands at 320 k-points) on 16 vCPUs, summing to 7.3 min.", "BoltzTraP2, band interpolation and Boltzmann transport (60 atoms, 9 bands, 292 irreducible k-points): 4 s on 4 vCPUs (AMD EPYC).", "Together these used 2.0 vCPU-hours."]}}